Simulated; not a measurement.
{"formula": "Rh3InSnS2", "space_group": "R-3m", "property": "electric field gradients and quadrupole couplings", "method": {"name": "r²SCAN", "program": "dft", "known_error": "In our tests on 74 crystals, 83 quadrupole couplings of various elements lay typically 10% from the measured ones, and within 25% four times in five, though small ones can be far off."}, "notes": ["The gradients are for atoms at rest. Vzz is the tensor's principal value of largest size. A coupling is the size of eQVzz/h, for the isotope's tabulated quadrupole moment Q (Stone, IAEA, INDC(NDS)-0833, 2021).", "Spin–orbit coupling is left out, which can move the gradients at and beside In and Sn. In our tests it moved some heavy elements' by next to nothing, and Bi's in Bi₂Se₃ by over half.", "The remaining notes are on the crystal's structure and ground state.", "The ground state's two gaps alone don't show whether spin–orbit coupling has inverted the bands.", "With spin–orbit coupling a gap in r²SCAN is usually too narrow, unless the bands are inverted, so it needn't be nearer the real one than the gap without."], "caution": "The crystal's structure or ground state is in some doubt; see the notes after the results.", "values": {"sites": {"Rh": {"Vzz_1e21_V_per_m2": 2.98, "asymmetry": 0.42}, "In": {"Vzz_1e21_V_per_m2": -27.8, "asymmetry": 0.0, "Vzz_axis": "along c", "isotope": "115In", "quadrupole_coupling_size_MHz": 519, "highest_NQR_line_MHz": 86.6}, "Sn": {"Vzz_1e21_V_per_m2": 35.0, "asymmetry": 0.0}, "S": {"Vzz_1e21_V_per_m2": -2.83, "asymmetry": 0.0, "isotope": "33S", "quadrupole_coupling_size_MHz": 4.75, "highest_NQR_line_MHz": 2.38}}}, "structure": {"cell": {"a": 5.614, "c": 13.685}, "sites": [["Rh", "9d", 0.5, 0, 0.5], ["In", "3a", 0, 0, 0], ["Sn", "3b", 0, 0, 0.5], ["S", "6c", 0, 0, 0.2856]], "relaxed_in": "r²SCAN", "starting_structure": "a calculated one from the Open Quantum Materials Database"}, "ground_state": {"method": "r²SCAN", "program": "dft", "energy_above_hull_meV_per_atom": 0, "magnetic_order": "none"}, "notes_on_the_results": {"notes": ["By Löwdin's projections, In's p orbital along the axis of Vzz holds 0.86 electrons, and the two across it 0.48 each on average. These counts move charge from anions to cations, so they compare only between sites with like neighbours, and to about 0.03 electron. In our tests such counts followed large changes of a gradient, but not always those of about 10%.", "The remaining notes are on the crystal's structure and ground state.", "In r²SCAN, a gap as narrow as this crystal's is often half the real one, or less."]}, "run_times": {"this_property": ["r²SCAN single point with electric field gradients (7 atoms, 7×7×7 k-mesh): 9 s on 4 vCPUs (AMD EPYC).", "r²SCAN single point (7 atoms, 7×7×7 k-mesh): 11 s on 4 vCPUs (AMD EPYC).", "Together these used 80 vCPU-seconds."]}}